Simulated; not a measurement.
{"formula": "Na2LaAtO6", "space_group": "R-3", "property": "relaxed structure and formation energy", "method": {"name": "r²SCAN", "program": "our DFT code", "known_error": "On oxides and halides in our tests, it missed measured formation enthalpies by 0.07 eV per atom and volumes by 1% on average."}, "notes": ["A learned potential took the relaxation's first steps, and DFT finished it. No distortion of lower symmetry was looked for, except any that an order of spins or orbitals brings, so the crystal may be unstable against one.", "The values with spin–orbit coupling rest on a further run, with no atom moved. All the others leave it out. In our tests on six compounds, our DFT code and VASP differed by 0.01 eV per atom on average in the coupling's effect on the formation energy.", "The hull is built from a list of measured and predicted phases of these elements, in the same method. Most of those were relaxed by a learned potential and then loosely by DFT, which in a few left the potential's cell as it was.", "Our list of phases has no other structure of this formula, so none was compared.", "Nearly all the compounds of At from which the hull is built are copies of like elements' compounds, so a missing competing phase is likelier than usual.", "Spin–orbit coupling, left out unless a result names it, is strong in At. In our r²SCAN tests it raised four astatides' formation energies by 0.2 eV per At atom, lowered KAtF₄'s by as much, and narrowed the astatides' gaps by up to 0.9 eV.", "Astatine has no stable isotope, so this crystal is radioactive.", "The gap in r²SCAN is typically 20 to 30% too narrow, by our tests."], "values": {"formation_energy_eV_per_atom": -1.655, "energy_above_hull_meV_per_atom": 50, "band_gap_eV": 1.71, "gap_is_direct": false, "least_direct_gap_eV": 1.98, "density_g_per_cm3": 5.54, "volume_Å3_per_atom": 14.71, "magnetic_order": "none", "formation_energy_with_spin_orbit_eV_per_atom": -1.578, "band_gap_with_spin_orbit_eV": 1.74, "least_direct_gap_with_spin_orbit_eV": 2.03, "dimensions_of_bonding": 3, "is_polar": false, "nearest_neighbours_Å": {"At–O": 1.99, "Na–O": 2.37, "La–O": 2.39}, "neighbours": {"Na": "6 O (3 at 2.37 and 3 at 2.68 Å)", "La": "6 O at 2.39 Å [LaO₆ octahedron, angles 85 to 95°]", "At": "6 O at 1.99 Å", "O": "1 At at 1.99 Å, 2 Na at 2.37 and 2.68 Å and 1 La at 2.39 Å"}, "shortest_distances_of_other_pairs_Å": {"Na–La": 3.54, "Na–Na": 3.86}, "lowest_mixture_of_other_formulas": [{"formula": "Na5AtO6", "space_group": "C2/m", "share_of_atoms": 0.4, "formation_energy_eV_per_atom": -1.361, "structure_is_by_analogy": true}, {"formula": "La3AtO7", "space_group": "Cmcm", "share_of_atoms": 0.367, "formation_energy_eV_per_atom": -2.739, "structure_is_by_analogy": true}, {"formula": "NaAtO3", "space_group": "Pnma", "share_of_atoms": 0.167, "formation_energy_eV_per_atom": -0.925, "structure_is_by_analogy": true}, {"formula": "O2", "space_group": "C2/m", "share_of_atoms": 0.067, "formation_energy_eV_per_atom": -0.028, "structure_is_from": "the Materials Project"}], "energy_above_that_mixture_meV_per_atom": 50}, "structure": {"cell": {"a": 5.927, "c": 14.502}, "sites": [["Na", "6c", 0, 0, 0.2716], ["La", "3a", 0, 0, 0], ["At", "3b", 0, 0, 0.5], ["O", "18f", 0.0377, 0.2895, 0.5806]], "relaxed_in": "r²SCAN", "before_relaxation": {"source": "a guess, made by putting other elements into another crystal's structure, with its cell estimated from like compounds, by learned potentials and a fit to DFT's volumes", "space_group": "R-3", "cell": {"a": 5.98, "c": 14.462}, "sites": [["Na", "6c", 0, 0, 0.2696], ["La", "3a", 0, 0, 0], ["At", "3b", 0, 0, 0.5], ["O", "18f", 0.0395, 0.2919, 0.5817]]}}, "notes_on_the_results": {"notes": ["Through its 6 O, Na shares a face with 1 At, edges with 3 Na and 3 La, and corners with 3 At. Through its 6 O, La shares edges with 6 Na, and corners with 6 At. Through its 6 O, At shares faces with 2 Na, and corners with 6 Na and 6 La.", "The formation energy is relative to bcc Na, double hcp La, solid At₂ (a calculated form, as the solid has never been made) and O₂ molecules.", "The relaxed crystal is itself among the listed phases, one built by analogy with a form of Na₂LaIO₆.", "No moments survive from a start with parallel spins.", "The band gap is indirect, from the zone-boundary point k = (0.5, 0, 0.5) to the zone-boundary point k = (0, 0.5, 1). The least direct gap lies at the zone-boundary point k = (0, 0.5, 1). Here k is in the reciprocal axes of the conventional cell."]}, "run_times": {"relaxation_and_ground_state": ["The learned potential PET-MAD, first guess at the structure, which DFT may not use (10 atoms): 13 s on 4 vCPUs (AMD EPYC).", "Our DFT code, r²SCAN single point, 3 runs (10 atoms): from 5 s (50 k-points) to 26 s (4×4×4 k-mesh, spin-polarised) on 4 vCPUs (Intel Xeon), summing to 49 s.", "Our DFT code, r²SCAN relaxation (10 atoms, 4×4×4 k-mesh, 8 steps): 49 s on 4 vCPUs (Intel Xeon).", "Our DFT code, r²SCAN single point with band energies, 2 runs (10 atoms, 4×4×4 k-mesh): 17 s (bands at 59 k-points) and 20 s (bands at 82 k-points) on 4 vCPUs (Intel Xeon).", "Our DFT code, r²SCAN+SOC single point with band energies (10 atoms, 50 k-points, bands at 10 k-points): 55 s on 4 vCPUs (Intel Xeon).", "Together these used 14 vCPU-minutes."]}}